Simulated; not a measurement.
{"formula": "C26H36N2O2", "space_group": "P-1", "property": "orbital make-up of the electronic states", "method": {"name": "r²SCAN+rVV10, with Löwdin's projections of the states", "program": "our DFT code", "known_error": "In our tests on 61 crystals, our DFT code and VASP agreed within 0.05 eV on a centre and 1 point on a share nine times in ten, but another choice of orbitals often changes a share by 10 to 60% of itself, and typically moves a centre by 0.1 eV, or by 0.3 for an early metal's d and 0.7 for a metal's p."}, "notes": ["Our DFT code projects the states on free atoms' orbitals, made orthogonal by Löwdin's method, and our own script averages over energy, so counts and shares are approximate.", "A shell's centre is the mean energy of the middle 80% of its filled states, over all its element's atoms, and its marks are the means around their 10% and 90% points. Its count includes its share of the bonds, so a formally empty shell has one too.", "What a shell has below the lowest energy that is counted, as in the 2s bands of N, O and F, is left out, so its count can be short.", "Energies are from the valence-band top, and states are counted down to −12 eV. A shell may have gaps between its marks, so its centre is a mean and needn't be a level. Weight in a distant band can pull a mark far out, and the centre too.", "The shares of the highest filled and the lowest empty state are means over any states that are degenerate with them. Those within 0.3 eV can differ, since a flatter band nearby can outweigh that state.", "The rest of the states lies in shells that aren't named, such as most elements' outer s, or in no orbital, as between the atoms.", "The remaining notes are on the crystal's structure and ground state.", "In a crystal of molecules, the gap in r²SCAN+rVV10 was typically 35 to 45% narrower than by G₀W₀ in our tests."], "values": {"filled_shells": {"C 2p": {"electrons_per_atom": 2.8, "centre_eV": -5.04, "lower_mark_eV": -8.8, "upper_mark_eV": -1.8}, "H 1s": {"electrons_per_atom": 0.7, "centre_eV": -5.38, "lower_mark_eV": -9.5, "upper_mark_eV": -2.7}, "O 2p": {"electrons_per_atom": 4.6, "centre_eV": -4.8, "lower_mark_eV": -8.9, "upper_mark_eV": -1.0}, "N 2p": {"electrons_per_atom": 3.4, "centre_eV": -4.37, "lower_mark_eV": -9.3, "upper_mark_eV": -0.7}}, "shares_within_0.3_eV_of_the_valence_band_top_percent": {"C 2p": 72, "O 2p": 21, "H 1s": 6, "N 2p": 1, "the rest": 1}, "shares_within_0.3_eV_of_the_conduction_band_bottom_percent": {"C 2p": 82, "H 1s": 8, "the rest": 9}, "shares_of_the_highest_filled_state_percent": {"C 2p": 72, "O 2p": 22, "H 1s": 4, "the rest": 1}, "shares_of_the_lowest_empty_state_percent": {"C 2p": 80, "H 1s": 9, "the rest": 11}}, "structure": {"cell": {"a": 5.228, "b": 7.395, "c": 13.481, "alpha": 84.51, "beta": 82.65, "gamma": 84.83}, "sites": [["C", "2i", 0.0161, 0.265, 0.4689], ["C", "2i", 0.0227, 0.9336, 0.5461], ["C", "2i", 0.057, 0.9531, 0.2839], ["C", "2i", 0.1462, 0.4746, 0.7834], ["C", "2i", 0.226, 0.8715, 0.1097], ["C", "2i", 0.2566, 0.8597, 0.211], ["C", "2i", 0.2972, 0.2857, 0.425], ["C", "2i", 0.3213, 0.1783, 0.3334], ["C", "2i", 0.3591, 0.3482, 0.8216], ["C", "2i", 0.3563, 0.7914, 0.9324], ["C", "2i", 0.3965, 0.3306, 0.9229], ["C", "2i", 0.3969, 0.777, 0.0411], ["C", "2i", 0.4653, 0.7485, 0.2451], ["H", "2i", -0.0092, 0.5017, 0.8436], ["H", "2i", 0.0237, 0.7043, 0.4529], ["H", "2i", 0.0496, 0.9345, 0.7572], ["H", "2i", 0.0853, 0.1425, 0.6833], ["H", "2i", 0.0636, 0.4199, 0.7234], ["H", "2i", 0.0632, 0.9563, 0.0838], ["H", "2i", 0.1139, 0.6422, 0.5735], ["H", "2i", 0.2184, 0.9476, 0.564], ["H", "2i", 0.167, 0.7472, 0.9233], ["H", "2i", 0.2195, 0.6051, 0.7523], ["H", "2i", 0.2377, 0.2607, 0.2714], ["H", "2i", 0.2607, 0.4056, 0.9751], ["H", "2i", 0.343, 0.4269, 0.4064], ["H", "2i", 0.3645, 0.9316, 0.899], ["H", "2i", 0.3806, 0.832, 0.3743], ["H", "2i", 0.4269, 0.2236, 0.4784], ["H", "2i", 0.5029, 0.7059, 0.8895], ["H", "2i", 0.52, 0.1325, 0.3055], ["O", "2i", 0.5012, 0.2692, 0.6557], ["N", "2i", 0.1691, 0.0198, 0.3666]], "relaxed_in": "r²SCAN+rVV10", "starting_structure": "a measured one from the Crystallography Open Database"}, "ground_state": {"method": "r²SCAN+rVV10", "program": "our DFT code", "energy_above_hull_meV_per_atom": 119, "magnetic_order": "none"}, "notes_on_the_results": {"notes": ["The remaining notes are on the crystal's structure and ground state.", "Its volume ends 6% smaller than in the measured structure from which it began. The calculation leaves out thermal and zero-point expansion."]}, "run_times": {"this_property": ["Our DFT code, r²SCAN+rVV10 single point with density of states (66 atoms, 60 k-points, 440-point k-mesh for the density of states): 2.3 min on 16 vCPUs (AMD EPYC)."]}}